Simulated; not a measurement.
{"formula": "Fr2NpBr6", "space_group": "Fm-3m", "property": "refractive index and optical absorption", "method": {"name": "r²SCAN+rVV10 by independent particles, moved to HSE06's gap, without excitons, local fields, phonons or spin–orbit coupling", "program": "dft", "known_error": "We have no test on magnets, and in our tests on 54 other crystals with direct gaps over 1.2 eV, it missed the refractive index measured below the gap by 3% on average."}, "notes": ["In a magnet one shift for all transitions is crude, and those within an ion's own shell, which colour many such crystals, are missing. With Np, spin–orbit coupling could lower the edge by anything from almost nothing to about 1.2 eV, and no value from this spectrum is corrected for that. If p, d or f levels of Np form a band edge, spin–orbit coupling mixes them, which can brighten a weak or forbidden transition, though not one that parity forbids, and can shrink the spread between polarisations. r²SCAN+rVV10 misplaces the f levels of Np, so the transitions from or to them are unreliable.", "Spin–orbit coupling, which is left out, splits a partly filled f shell, and may change the gap and this spectrum markedly.", "The onsets share the error of HSE06's gap. We have no test on such magnets, and in our tests on four magnetic dioxides of actinides HSE06 missed the measured gap by 0.3 eV on average.", "The remaining notes are on the crystal's structure and ground state.", "Nearly all the compounds of Fr from which the hull is built are copies of like elements' compounds, so a missing competing phase is likelier than usual.", "A partly filled 5f shell has several states in r²SCAN, and a calculation can end in one that is up to 0.1 eV per atom above the lowest, with another gap and another ranking of the magnetic orders.", "The ground state's moments on neptunium are the spins alone, without the orbital moments that spin–orbit coupling brings. The real moments on neptunium, and their order, may be quite different, or they may vanish.", "r²SCAN puts the filled 5f levels of neptunium too high and the empty ones too low, so the real gap may be much wider than r²SCAN's, as it was by 1.5 to 2 eV in our tests of three dioxides.", "With spin–orbit coupling a gap in r²SCAN+rVV10 is usually too narrow, so it needn't be nearer the real one than the gap without.", "r²SCAN+rVV10 can choose the wrong magnetic order, or give one to a crystal that really has none."], "caution": "Some of these results are doubtful; see the notes after them.", "structure": {"cell": {"a": 11.07}, "sites": [["Fr", "8c", 0.25, 0.25, 0.25], ["Np", "4a", 0, 0, 0], ["Br", "24e", 0.2494, 0, 0]], "relaxed_in": "r²SCAN+rVV10", "starting_structure": "a guess, made by putting other elements into another crystal's structure, with its cell estimated from like compounds, by learned potentials and a fit to DFT's volumes"}, "values": {"refractive_index_at_long_wavelengths": 1.83, "electronic_permittivity": 3.34, "refractive_index_at_589_nm": 1.87, "abbe_number": 27, "onset_of_direct_absorption_at_1_per_μm_eV": 3.42, "onset_above_band_gap_eV": 0.16, "onset_of_direct_absorption_at_10_per_μm_eV": 4.96, "direct_absorption_at_589_nm_per_μm": 0, "efficiency_of_an_ideal_solar_cell_0.5_μm_thick_by_direct_absorption_percent": 0.4}, "ground_state": {"method": "r²SCAN+rVV10", "program": "dft", "energy_above_hull_meV_per_atom": 0, "magnetic_order": "antiferromagnetic"}, "notes_on_the_results": {"notes": ["Every transition is moved up by 1.56 eV, which makes the least direct gap 3.30 eV, as in HSE06. The band gap in HSE06 is 3.26 eV, and without phonons nothing is absorbed between the two.", "The transition across r²SCAN+rVV10's least direct gap is forbidden or nearly so: its Kane energy 2|p|²/m is under 0.01 eV. The first transition at that point whose mean Kane energy is 1 eV or more lies 2.74 eV higher.", "Some polarisation reaches 1 per μm at 3.41 eV, but from 3.50 to 3.89 eV none does, and only at 3.93 eV do they all. In between, the strongest absorption falls back to 0.00 per μm, at 3.76 eV.", "Up to 10 eV, the mean ε₂, smoothed by 0.1 eV, has peaks of 0.76 at 4.4 eV, 3.7 at 6.1 eV and 2.9 at 7.8 eV.", "The order of its spins splits polarisations that the given structure makes alike, so the spread of the onsets is unsure, and the birefringence may owe something to that order.", "A weaker band lies below the main absorption, and the onset at 1 per μm may be either's.", "The remaining notes are on the crystal's structure and ground state.", "The spins lie 7.8 Å or more apart and hardly couple, so they would be paramagnetic at all but the lowest temperatures."]}, "run_times": {"this_property": ["HSE06 single point with band energies, 2 runs (18 atoms, 8 k-points, bands at 2 k-points, spin-polarised): 4.1 to 4.5 min each on 32 vCPUs (Intel Xeon).", "PBEsol+U single point, 2 runs (18 atoms, 4 k-points, spin-polarised): 29 to 35 s each on 4 vCPUs (Intel Xeon).", "PBEsol+U search for the lowest filling of the orbitals (18 atoms, 4 k-points, spin-polarised, light settings): 2.4 min on 4 vCPUs (Intel Xeon).", "r²SCAN+rVV10 single point with independent-particle optics, 2 runs (18 atoms, 64 k-points, spin-polarised): 83 s (1 k-point for the optics, 62 empty bands) and 22 min (138 empty bands, k·p interpolation between the k-points) on 16 vCPUs (Intel Xeon).", "Together these used 11 vCPU-hours."]}}